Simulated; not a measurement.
{"formula": "BaMoN3", "space_group": "C2/m", "property": "orbital make-up of the electronic states", "method": {"name": "r²SCAN, with Löwdin's projections of the states", "program": "our DFT code", "known_error": "In our tests on 61 crystals, our DFT code and VASP agreed within 0.05 eV on a centre and 1 point on a share nine times in ten, but another choice of orbitals often changes a share by 10 to 60% of itself, and typically moves a centre by 0.1 eV, or by 0.3 for an early metal's d and 0.7 for a metal's p."}, "notes": ["Our DFT code projects the states on free atoms' orbitals, made orthogonal by Löwdin's method, and our own script averages over energy, so counts and shares are approximate.", "A shell's centre is the mean energy of the middle 80% of its filled states, over all its element's atoms, and its marks are the means around their 10% and 90% points. Its count includes its share of the bonds, so a formally empty shell has one too.", "What a shell has below the lowest energy that is counted, as in the 2s bands of N, O and F, is left out, so its count can be short.", "Energies are from the valence-band top, and states are counted down to −12 eV, or −17 for Ba 5p. A shell may have gaps between its marks, so its centre is a mean and needn't be a level. Weight in a distant band can pull a mark far out, and the centre too.", "The shares of the highest filled and the lowest empty state are means over any states that are degenerate with them. Those within 0.3 eV can differ, since a flatter band nearby can outweigh that state.", "The rest of the states lies in shells that aren't named, such as most elements' outer s, or in no orbital, as between the atoms. Most metals' empty p shells aren't projected on, so their neighbours' counts and shares take in part of that weight.", "The empty d shell of Ba is projected on for the shares, and not for the counts.", "The d shell of Ba is wide enough to take in part of the neighbours' states, so its weight in the filled states can be too high.", "These states are calculated without spin–orbit coupling, which would split Ba 5p."], "values": {"filled_shells": {"Ba 5p": {"electrons_per_atom": 5.9, "centre_eV": -12.8, "lower_mark_eV": -14.2, "upper_mark_eV": -11.5}, "Mo 4d": {"electrons_per_atom": 3.9, "centre_eV": -4.35, "lower_mark_eV": -6.7, "upper_mark_eV": -1.7}, "N 2p": {"electrons_per_atom": 4.0, "centre_eV": -3.66, "lower_mark_eV": -6.6, "upper_mark_eV": -0.9}}, "shares_within_0.3_eV_of_the_valence_band_top_percent": {"N 2p": 78, "Mo 4d": 12, "Ba 5d": 5, "the rest": 5}, "shares_within_0.3_eV_of_the_conduction_band_bottom_percent": {"Mo 4d": 77, "N 2p": 18, "Ba 5d": 2, "the rest": 2}, "shares_of_the_highest_filled_state_percent": {"N 2p": 86, "Mo 4d": 5, "Ba 5d": 4, "the rest": 5}, "shares_of_the_lowest_empty_state_percent": {"Mo 4d": 88, "N 2p": 9, "Ba 5d": 2, "the rest": 1}}, "structure": {"cell": {"a": 13.652, "b": 3.895, "c": 6.54, "beta": 105.31}, "sites": [["Ba", "4i", 0.1051, 0, 0.3149], ["Mo", "4i", 0.3388, 0, 0.1214], ["N", "4i", 0.1886, 0, 0.9846], ["N", "4i", 0.3534, 0, 0.3976], ["N", "4i", 0.4705, 0, 0.0646]], "relaxed_in": "r²SCAN", "starting_structure": "a calculated one from the Alexandria database"}, "ground_state": {"method": "r²SCAN", "program": "our DFT code", "energy_above_hull_meV_per_atom": 68, "magnetic_order": "none"}, "notes_on_the_results": {"notes": ["The highest energy at which Ba 5p holds most of the states is −11.99 eV, and the next band begins 0.10 eV above that.", "The remaining notes are on the crystal's structure and ground state.", "At its size, the gap in r²SCAN is typically 20 to 40% too narrow, by our tests, and can be under half the real one."]}, "run_times": {"this_property": ["Our DFT code, r²SCAN single point with density of states, 2 runs (10 atoms, 320 k-points, 2,025-point k-mesh for the density of states): 32 to 38 s each on 16 vCPUs (AMD EPYC).", "Of these, the runs added for the analysis of the shells (methods run: r²SCAN) used 10 vCPU-minutes.", "Of these, the runs added for the analysis of the band edges (methods run: r²SCAN) used 8.5 vCPU-minutes.", "A calculation may also rest on runs that weren't added for it."]}}